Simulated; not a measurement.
{"formula": "Pd9Te4", "space_group": "P2_1/c", "property": "Bader charges", "method": {"name": "r²SCAN, with Bader's analysis of the density", "program": "our DFT code", "known_error": "In our tests on over 100 crystals, our DFT code's and VASP's mean charges of an element differed by 0.01 e in the median, and by about 0.3 e at most, in perchlorates, where our DFT code's match a calculation with all the electrons."}, "notes": ["Sites are numbered by element in the order of the structure's list, and are given only where an element's atoms differ by 0.05 e or more.", "A Bader charge is not an oxidation state: in a salt it's usually smaller, and in an alloy it also counts how the atoms share the space.", "Our own script averages the atoms' charges, and gives any maximum of the density on a bond between two like atoms of a non-metal or metalloid to those atoms.", "Electrons between the atoms, as in an electride, count as an atom's unless the density has a maximum there.", "The values leave out spin–orbit coupling."], "structure": {"cell": {"a": 7.517, "b": 14.083, "c": 8.956, "beta": 91.58}, "sites": [["Pd", "4e", -0.0042, 0.1325, 0.1923], ["Pd", "4e", 0.0854, 0.5639, 0.6064], ["Pd", "4e", 0.1524, 0.1708, 0.7015], ["Pd", "4e", 0.2269, 0.6929, 0.8241], ["Pd", "4e", 0.2897, 0.1778, 0.3948], ["Pd", "4e", 0.3348, 0.642, 0.1386], ["Pd", "4e", 0.3916, 0.0474, 0.1427], ["Pd", "4e", 0.4567, 0.0619, 0.6118], ["Pd", "4e", 0.4916, 0.6507, 0.6093], ["Te", "4e", 0.0417, 0.7487, 0.067], ["Te", "4e", 0.2062, 0.5053, 0.8882], ["Te", "4e", 0.253, 0.0041, 0.8537], ["Te", "4e", 0.4498, 0.2376, 0.142]], "relaxed_in": "r²SCAN", "starting_structure": "a measured one from the Crystallography Open Database"}, "values": {"mean_charges_e": {"Pd": -0.12, "Te": 0.28}, "charges_of_unlike_sites_e": {"Pd1": -0.11, "Pd2": -0.15, "Pd3": -0.11, "Pd4": -0.15, "Pd5": -0.15, "Pd6": -0.07, "Pd7": -0.12, "Pd8": -0.14, "Pd9": -0.11, "Te1": 0.25, "Te2": 0.26, "Te3": 0.27, "Te4": 0.34}, "mean_basin_volumes_Å3": {"Pd": 16.9, "Te": 21.3}}, "ground_state": {"method": "r²SCAN", "program": "our DFT code", "energy_above_hull_meV_per_atom": 7, "magnetic_order": "none"}, "run_times": {"this_property": ["Our DFT code, r²SCAN single point with Bader charges (52 atoms, 108 k-points): 3.2 min on 16 vCPUs (AMD EPYC)."]}}